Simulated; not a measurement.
{"formula": "Ba3Sc2Cr2As2O5", "space_group": "I4/mmm", "property": "phonon-limited electrical resistivity", "method": {"name": "Harmonic phonons and their coupling to each spin's electrons by linear response in PBEsol, without spin–orbit coupling, and then the Boltzmann equation with the spins held in the ground state's order, whose result our own script scales to the converged plasma energies", "program": "dft", "known_error": "It leaves out magnons and disorder of the spins, and in our tests it gave 0.24 to 0.79 times the measured resistivities of seven magnets that are ordered at 300 K, and Fe's current a polarisation of 21%, against 77% measured in a film (arXiv:2412.20531)."}, "notes": ["The mesh of phonons stands for a supercell 12 Å wide.", "Magnons and disorder of the spins are left out. They add to the resistivity and mix the two spins' currents, the more so the nearer the ordering temperature is, which isn't calculated here.", "A magnet's phonons are interpolated plainly, with no correction from the mesh for the Fermi surface, which can put λ a fifth or more off.", "These numbers are for spins that are held in order, which can itself make directions differ. If the real crystal orders only below 300 K, or not at all, then at 300 K its current isn't polarised, and any disordered moments may scatter more than the phonons do.", "It's in PBEsol since the DFT code's linear response in r²SCAN doesn't take magnets.", "The remaining notes are on the crystal's structure and ground state.", "Without a U, r²SCAN can turn an insulating oxide or halide with moments into a metal.", "r²SCAN can give a metal moments that are too large, or that the real one lacks, and can choose the wrong order."], "caution": "Some of these results are doubtful; see the notes after them.", "values": {"resistivity_300K_microohm_cm": 280, "resistivity_by_axis_300K_microohm_cm": {"a": 190, "c": 22000}, "current_weighted_mean_free_path_300K_nm": 1.4, "size_of_the_currents_spin_polarisation_percent": 0, "carriers_by_spin": {"each": {"plasma_energy_eV": 1.2, "states_at_fermi_level_per_eV_per_atom": 0.25, "electron_phonon_coupling_lambda": 1.19, "transport_electron_phonon_coupling": 1.12}}}, "structure": {"cell": {"a": 4.157, "c": 29.087}, "sites": [["Ba", "2a", 0, 0, 0], ["Ba", "4e", 0, 0, 0.1365], ["Sc", "4e", 0, 0, 0.4319], ["Cr", "4d", 0, 0.5, 0.25], ["As", "4e", 0, 0, 0.3014], ["O", "2b", 0, 0, 0.5], ["O", "8g", 0, 0.5, 0.0777]], "relaxed_in": "r²SCAN", "starting_structure": "a calculated one from the Open Quantum Materials Database"}, "ground_state": {"method": "r²SCAN", "program": "dft", "energy_above_hull_meV_per_atom": 0, "magnetic_order": "antiferromagnetic"}, "notes_on_the_results": {"notes": ["The values aren't for the structure given, but for the one to which it relaxes again in PBEsol, where its volume is 4.4% smaller. The moments within its atoms' spheres are 24% below the ground state's.", "The resistivity that is given without an axis is the inverse of the conductivity's mean over directions, any mean free path is a mean too, and each plasma energy a root mean square. The mean free path is so short that a real crystal's resistivity would begin to saturate.", "The two spins conduct alike along every direction, so the current isn't polarised.", "Any mean free path isn't scaled to the converged plasma energies, and its convergence wasn't checked. With an eighth of the points on the mesh for the Fermi surface, the resistivity differs by up to 3%. For a spin that carries much of the current, the density of states on the mesh for the Fermi surface is 9% above the converged one, so λ is probably about as much too high. The phonons' own mesh wasn't refined. The phonons were calculated directly at none of the wavevectors that would double the primitive cell, so an instability there could be missed."]}, "run_times": {"this_property": ["PBEsol single point, 2 runs (14 atoms, spin-polarised): 17 s (49 k-points) and 61 s (400 k-points) on 4 vCPUs (AMD EPYC).", "PBEsol relaxation (14 atoms, 243 k-points, spin-polarised, 7 steps): 39 s on 16 vCPUs (AMD EPYC).", "PBEsol DFPT electron–phonon coupling with its ground state and Boltzmann resistivity (14 atoms, 243 k-points, 9-point q-mesh, 4,608-point fine k- and q-mesh, spin-polarised): 2.0 h on 60 vCPUs (AMD EPYC).", "Together these used 119 vCPU-hours."]}}